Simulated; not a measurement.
{"formula": "K2SnBr6", "space_group": "P4/mnc", "property": "effective masses", "method": {"name": "r²SCAN+rVV10 without spin–orbit coupling or phonons, as the bare bands' conductivity masses, averaged over each edge's carriers at 300 K", "program": "The DFT code and BoltzTraP2 26.3.1", "known_error": "In our tests against HSE06 with spin–orbit coupling, r²SCAN's mean masses were 8% off for the electrons of 12 semiconductors and 13% off for the holes of nine, which were mostly too light."}, "notes": ["A carrier's mass is the harmonic mean over directions.", "The distance to the next band is the least at one k-point, among the states within 0.1 eV of the edge.", "Spin–orbit coupling on its heavy atoms can change the masses markedly.", "Spin–orbit coupling splits a degenerate valence top, and can make the holes' density-of-states mass lighter.", "The remaining notes are on the crystal's structure and ground state.", "The gap of a halide in r²SCAN+rVV10 is typically 25 to 35% too narrow, by our tests."], "values": {"electron_mass_mₑ": 0.5, "electron_masses_by_direction_mₑ": {"in the ab plane": 0.52, "along c": 0.47}, "electron_density_of_states_mass_mₑ": 0.48, "effective_density_of_conduction_states_at_300_K_per_cm3": 8.3e+18, "conduction_bottom_at": "Γ", "distance_to_the_next_conduction_band_eV": 0.85, "hole_mass_mₑ": 1.8, "hole_masses_by_direction_mₑ": {"in the ab plane": 2.8, "along c": 1.1}, "hole_density_of_states_mass_mₑ": 3.6, "effective_density_of_valence_states_at_300_K_per_cm3": 1.7e+20, "valence_top_at": "Γ", "distance_to_the_next_valence_band_eV": 0.0}, "structure": {"cell": {"a": 7.227, "c": 10.944}, "sites": [["K", "4d", 0, 0.5, 0.25], ["Sn", "2a", 0, 0, 0], ["Br", "4e", 0, 0, 0.2406], ["Br", "8h", 0.1988, 0.3016, 0]], "relaxed_in": "r²SCAN+rVV10", "starting_structure": "a calculated one from the Open Quantum Materials Database"}, "ground_state": {"method": "r²SCAN+rVV10", "program": "dft", "energy_above_hull_meV_per_atom": 0, "magnetic_order": "none"}, "notes_on_the_results": {"notes": ["Two bands meet at the valence top."]}, "run_times": {"this_property": ["r²SCAN+rVV10 single point with band energies, 6 runs (18 atoms, 36 k-points): from 6 s (bands at 9 k-points) to 29 s (bands at 320 k-points) on 16 vCPUs (AMD EPYC), summing to 1.9 min.", "BoltzTraP2, band interpolation and Boltzmann transport (18 atoms, 11 bands, 341 irreducible k-points): 7 s on 4 vCPUs (AMD EPYC).", "Together these used 31 vCPU-minutes."]}}